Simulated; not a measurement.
{"formula": "RbBi2", "space_group": "Fd-3m", "property": "sound speeds, the Debye temperature, and rough estimates of the thermal conductivity", "method": {"name": "Christoffel's equation for sound, starting from the crystal as relaxed in PBE", "program": "dft", "run_in": "PBE", "by_quantity": ["Debye temperature, longitudinal speed of sound, transverse speed of sound: PBE, from the elastic constants"], "in_general": "The elastic constants, from strained cells in the ground state's own method, give the speeds and the Debye temperature. Cahill's model gives the conductivity of a glass, and Slack's formula a rough one for the crystal, with no scattering calculated and the anharmonicity guessed from Poisson's ratio. In our test on 51 measured crystals, with r²SCAN's elastic constants, Slack's was typically off by a factor of 2.6, either way. The ground state's own program gives the stresses. Our own scripts fit the elastic constants to them, and apply the published formulas."}, "values": {"longitudinal_sound_speed_of_a_polycrystal_in_km/s": 2.35, "shear_sound_speed_of_a_polycrystal_in_km/s": 1.12, "Debye_mean_of_the_sound_speeds_in_km/s": 1.26, "highest_sound_speed_in_any_direction_in_km/s": 2.36, "lowest_sound_speed_in_any_direction_in_km/s": 1.12, "acoustic_impedance_of_a_polycrystal_in_MRayl": 17.2, "Debye_temperature_from_the_elastic_constants_in_K": 111, "least_lattice_thermal_conductivity_at_300_K_by_Cahill's_model_in_W/(m_K)": 0.22, "lattice_thermal_conductivity_at_300_K_by_Slack's_formula_in_W/(m_K)": null}, "structure": {"origin_choice": 2, "cell": {"a": 9.705}, "sites": [["Rb", "8a", 0.125, 0.125, 0.125], ["Bi", "16d", 0.5, 0.5, 0.5]], "relaxed_in": "PBE", "starting_structure": "a calculated one from the Materials Project"}, "notes_on_the_results": {"notes": ["Sound, from the elastic constants by the DFT code's PBE: in a polycrystal 2.35 km/s lengthwise and 1.12 in shear, from a bulk modulus of 28.4 GPa, a shear modulus of 9.1 GPa and a density of 7.32 g/cm³. Its acoustic impedance is 17.2 MRayl.", "The three waves' speeds in km/s are 2.36, 1.12 and 1.12 along a. Over all directions they range from 1.12 to 2.36.", "Debye temperature: 111 K, from a mean speed of 1.26 km/s, which is over the single crystal's directions and weights the slowest waves most.", "Cahill's model gives 0.22 W/(m K) at 300 K for the conductivity that its lattice would have as a glass, which is roughly the least that it could have.", "In PBE it is a metal, whose electrons carry and scatter heat, so Slack's estimate is left out."]}, "run_times": {"this_calculation": ["PBE relaxation in a fixed cell for the elastic constants, 2 runs (6 atoms, 10×10×10 k-mesh, 3 steps): 25 s each on 16 vCPUs (Intel Xeon)."]}}